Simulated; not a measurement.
{"material": "TaPd₂ on GaN(10-10)", "family": "contacts to nitride semiconductors", "design": {"semiconductor": "GaN", "face": "(10-10)", "contact": "TaPd2"}, "name": "TaPd₂ on GaN(10-10)", "semiconductor": "GaN", "semiconductor_face": "(10-10)", "contact": "TaPd2", "contact_structure": "relaxed from COD 1523675", "contact_space_group": "Immm", "spin": "none, so any magnetic order is left out", "terminating_element": null, "segregated_element": null, "method": "Periodic cells of alternating semiconductor and contact, each with two interfaces and its own orientation of the contact, which takes the strain. The learned potential PET-MAD chose each cell's endings and arrangement. Our DFT code then relaxed all but the semiconductor's middle in r²SCAN (PAW, 480 eV). A barrier joins r²SCAN's Fermi level to the bulk's HSE06 band edges through the electrostatic potential in that middle, with spin–orbit coupling in the valence edge. It and the interface energy are means of the cell's two interfaces. The interface energy is against the bulk semiconductor and the strained contact, whose strain energy is the learned potential's, at the chemical potentials given, which are in the middle of any range that is left free, and against the pure element for any added atoms. That with no reservoir has each cell at the potentials that favour it least, of those that the two crystals allow. A relaxation has settled once its forces are under 0.12 eV/Å and the next step promises under 0.03 eV, or once they are under 0.35 eV/Å and two steps have gained under 0.03 eV.", "check_against_measurements": {"summary": "This method failed its comparison with measurements on such contacts. Against published electron barriers of 13 contacts on GaN and AlN, it was 1.16 eV off (root mean square), though studies of n-type and p-type layers differ by more than that among themselves. Within one study, the difference between two contacts was 1.00 eV off, which is worse than the 0.42 eV of predicting none. AlGaN₂, BN, most compounds and interface energies are unchecked. That comparison came before the search was made to favour stoichiometric faces, and a rerun of most of its cases was still worse than predicting none. The calculated gaps of GaN and AlN are 3.15 and 5.61 eV, against a measured 3.43 (Liu et al., MRS Proceedings) and 6.02 (Physical Review B 82, 075208, 2010). So these values are this method's, and aren't known to be a real contact's.", "properties": {}}, "notes": ["every interface is clean and at 0 K; the search lets the outer 3 to 4 Å of each crystal mix, which for a reactive metal can take up most or all of the contact, as that may be only 11 Å thick", "the search is short and can miss the lowest arrangement, and the barriers have no image lowering or band bending", "the k-mesh is shifted to leave out the zone's centre, so states at a band's very edge aren't sampled; a negative barrier means that the Fermi level lies in the band, and its size is rough", "VASP supplied the band edges' small steps from the k-mesh to the true extrema, and the spin–orbit shift", "in choosing the cells, any more or less N than a stoichiometric face has was priced at whichever end of the semiconductor's range of chemical potentials favours it least"], "caution": "Some of these results are doubtful; see the notes after them.", "electron_barrier_eV": 0.88, "hole_barrier_eV": 2.28, "hse06_band_gap_eV": 3.15, "interface_energy_J_per_m2": 1.35, "interface_energy_with_no_reservoir_J_per_m2": 1.48, "values_are": "means over the cells", "cells_without_a_result": 0, "barrier_standard_error_eV": 0.33, "barrier_standard_error_is": "from the difference between a cell's two interfaces", "chemical_potentials_against_the_elements_eV": {"Ga": -0.65, "N": -0.65, "Ta": -0.7, "Pd": -0.35}, "cells": [{"contact_face": "(103)", "contact_strains_percent": [0.9, -5.5], "area_angstrom2": 66.2, "formula": "Ga64N64Pd43Ta20", "electron_barrier_eV": 0.88, "hole_barrier_eV": 2.28, "interface_energy_J_per_m2": 1.35, "rough_electron_barriers_at_the_semiconductors_upper_and_lower_faces_from_the_field_in_its_middle_eV": [0.54, 1.21], "k_mesh": [4, 4, 1], "largest_force_eV_per_angstrom": 0.106, "relaxation_settled": true, "thickest_mixed_layer_angstrom": 1.8, "contact_atoms": 63, "contact_atoms_over_3.6_angstrom_from_the_semiconductors": 41, "structure_from_the_learned_potential": {"lattice_angstrom": [[-6.377, 0.0, 0.0], [-3.188, -10.388, 0.0], [4.207, 2.195, 37.15]], "species": ["Pd", "Pd", "Pd", "Pd", "Pd", "Ta", "Ta", "Pd", "Ta", "Pd", "Pd", "Pd", "Pd", "Pd", "Pd", "Pd", "Ta", "Ta", "N", "Ga", "Ga", "N", "Ga", "Ga", "N", "N", "Ga", "N", "Ga", "N", "Ga", "N", "Ga", "N", "Ga", "N", "N", "Ga", "N", "Ga", "N", "Ga", "N", "N", "Ga", "N", "N", "Ga", "Ga", "Ga", "Ga", "N", "Ga", "N", "Ga", "N", "Ga", "N", "Ga", "N", "Ga", "N", "Ga", "N", "Ga", "N", "Ga", "N", "Ga", "N", "Ga", "N", "Ga", "N", "Ga", "N", "Ga", "N", "Ga", "N", "Ga", "N", "Ga", "N", "Ga", "N", "Ga", "N", "Ga", "N", "Ga", "N", "Ga", "N", "Ga", "N", "Ga", "N", "Ga", "N", "Ga", "N", "Ga", "N", "Ga", "N", "Ga", "N", "Ga", "N", "Ga", "N", "Ga", "N", "Ga", "Ga", "Ga", "Ga", "N", "N", "N", "N", "Ga", "N", "Ga", "Ga", "N", "N", "Ga", "N", "N", "Ga", "N", "Ga", "N", "Ga", "N", "Ga", "N", "Ga", "N", "Ga", "N", "N", "Ta", "Ga", "Ga", "Ta", "Ta", "Pd", "Pd", "Pd", "Pd", "Pd", "Pd", "Pd", "Ta", "Pd", "Pd", "Ta", "Pd", "Ta", "Pd", "Pd", "Pd", "Pd", "Pd", "Ta", "Ta", "Ta", "Pd", "Pd", "Pd", "Pd", "Pd", "Pd", "Ta", "Ta", "Ta", "Pd", "Pd", "Pd", "Pd", "Pd", "Pd", "Ta", "Ta", "Ta", "Pd", "Pd", "Pd"], "cartesian_positions_angstrom": [[-2.579, -3.507, -14.456], [-1.537, -0.119, -14.386], [-4.101, -1.277, -14.378], [-6.142, -8.054, -14.317], [-3.581, -6.982, -14.285], [-6.527, -2.456, -14.368], [-7.537, -5.807, -14.351], [-5.083, -4.669, -14.318], [-8.528, -9.265, -14.239], [-5.96, -0.702, -12.437], [-6.604, -9.972, -12.326], [-4.084, -8.837, -12.29], [-3.088, -5.054, -12.27], [-7.856, -7.432, -12.23], [-6.777, -4.372, -12.202], [-1.974, -2.068, -12.189], [-5.291, -6.609, -12.128], [-4.415, -2.804, -12.049], [-4.868, -7.089, -10.218], [-4.738, 0.019, -10.209], [-1.581, 0.013, -10.206], [-4.738, -2.103, -10.19], [-7.986, -5.21, -10.061], [-4.731, -5.021, -10.04], [-8.005, -7.128, -10.055], [-1.596, -1.907, -10.059], [-3.219, -7.791, -9.268], [-3.159, -9.756, -9.252], [-6.398, -2.593, -9.223], [-6.36, -9.749, -9.212], [-6.432, -7.798, -9.213], [-6.379, -4.531, -9.139], [-3.119, -2.593, -9.139], [-3.146, -4.529, -9.076], [-6.37, -0.0, -7.379], [-3.217, -7.172, -7.394], [-6.366, -1.956, -7.382], [-3.182, 0.001, -7.352], [-6.377, -7.163, -7.37], [-6.377, -5.208, -7.312], [-3.19, -1.948, -7.332], [-3.184, -5.221, -7.281], [-4.774, -9.754, -6.452], [-7.972, -9.75, -6.453], [-7.985, -7.798, -6.455], [-4.785, -4.557, -6.416], [-1.587, -4.556, -6.409], [-4.789, -7.801, -6.44], [-4.787, -2.6, -6.431], [-1.581, -2.596, -6.43], [-1.592, -5.199, -4.577], [-7.975, -7.155, -4.614], [-4.784, -5.198, -4.579], [-4.784, -7.154, -4.605], [-7.972, -10.385, -4.599], [-4.785, -1.954, -4.601], [-4.78, -10.386, -4.597], [-1.592, -1.953, -4.601], [-3.188, -7.789, -3.682], [-3.188, -9.746, -3.682], [-6.377, -7.789, -3.682], [-6.377, -9.746, -3.682], [-6.377, -2.595, -3.682], [-6.377, -4.552, -3.682], [-3.188, -2.595, -3.682], [-3.188, -4.552, -3.682], [-6.377, -5.192, -1.841], [-6.377, -7.148, -1.841], [-3.188, -5.192, -1.841], [-3.188, -7.148, -1.841], [-6.377, -10.386, -1.841], [-3.188, -1.955, -1.841], [-3.188, -10.386, -1.841], [-6.377, -1.955, -1.841], [-7.971, -7.789, -0.92], [-7.971, -9.746, -0.92], [-4.783, -7.789, -0.92], [-4.783, -9.746, -0.92], [-4.783, -2.595, -0.92], [-4.783, -4.552, -0.92], [-1.594, -2.595, -0.92], [-1.594, -4.552, -0.92], [-4.783, -5.192, 0.92], [-4.783, -7.148, 0.92], [-1.594, -5.192, 0.92], [-7.971, -7.148, 0.92], [-4.783, -10.386, 0.92], [-1.594, -1.955, 0.92], [-7.971, -10.386, 0.92], [-4.783, -1.955, 0.92], [-6.377, -7.789, 1.841], [-6.377, -9.746, 1.841], [-3.188, -7.789, 1.841], [-3.188, -9.746, 1.841], [-3.188, -2.595, 1.841], [-3.188, -4.552, 1.841], [-6.377, -2.595, 1.841], [-6.377, -4.552, 1.841], [-3.188, -5.192, 3.682], [-3.188, -7.148, 3.682], [-6.377, -5.192, 3.682], [-6.377, -7.148, 3.682], [-3.188, -10.386, 3.682], [-6.377, -1.955, 3.682], [-6.377, -10.386, 3.682], [-3.188, -1.955, 3.682], [-4.784, -7.786, 4.588], [-4.784, -9.74, 4.602], [-7.968, -7.787, 4.587], [-7.969, -9.741, 4.608], [-1.593, -2.6, 4.578], [-1.595, -4.556, 4.616], [-4.784, -2.599, 4.576], [-4.786, -4.556, 4.62], [-1.595, -0.004, 6.418], [-4.768, 0.003, 6.43], [-7.976, -5.193, 6.447], [-4.798, -5.191, 6.454], [-4.787, -1.952, 6.413], [-1.591, -1.957, 6.422], [-7.96, -7.149, 6.45], [-4.782, -7.145, 6.455], [-3.195, -2.598, 7.298], [-3.193, -9.739, 7.343], [-3.183, -7.794, 7.321], [-6.373, -2.605, 7.314], [-6.357, -9.735, 7.376], [-3.196, -4.559, 7.381], [-6.367, -7.788, 7.354], [-6.399, -4.565, 7.413], [-3.208, -1.926, 9.104], [-6.349, -0.017, 9.141], [-6.347, -1.946, 9.141], [-3.158, -0.003, 9.202], [-3.137, -7.135, 9.194], [-3.233, -5.132, 9.223], [-6.368, -7.129, 9.257], [-6.41, -5.117, 9.282], [-7.962, -9.616, 9.978], [-1.603, -2.438, 10.101], [-4.806, -4.525, 10.143], [-4.752, -2.545, 10.15], [-4.73, -9.869, 10.205], [-1.672, -4.467, 10.226], [-7.962, -7.743, 10.296], [-4.723, -7.784, 10.319], [-4.791, -5.061, 12.106], [-1.301, -0.306, 12.088], [-2.098, -4.096, 12.23], [-8.31, -9.934, 12.27], [-3.438, -1.805, 12.257], [-6.141, -2.48, 12.336], [-3.304, -7.223, 12.389], [-5.808, -8.537, 12.477], [-7.069, -6.248, 12.496], [-4.103, -3.492, 14.292], [-7.694, -8.073, 14.355], [-3.687, -9.259, 14.345], [-1.559, -2.277, 14.401], [-6.524, -4.501, 14.478], [-3.036, 0.013, 14.391], [-5.458, -1.095, 14.45], [-2.535, -5.689, 14.512], [-5.109, -6.834, 14.518], [-6.885, -6.391, 16.496], [-7.899, -9.824, 16.501], [-5.757, -2.88, 16.501], [-5.471, -8.67, 16.486], [-3.3, -1.761, 16.519], [-4.388, -5.2, 16.542], [-3.02, -7.546, 16.51], [-0.857, -0.562, 16.51], [-1.898, -4.033, 16.558], [-4.734, -7.013, 18.607], [-2.593, -0.047, 18.598], [-3.68, -3.554, 18.604], [-3.328, -9.3, 18.623], [-1.203, -2.37, 18.598], [-2.281, -5.848, 18.616], [-7.24, -8.127, 18.644], [-5.099, -1.211, 18.622], [-6.19, -4.702, 18.622], [-2.596, -7.61, 20.731], [-0.505, -0.724, 20.677], [-1.546, -4.176, 20.706], [-7.597, -9.926, 20.684], [-5.488, -3.027, 20.679], [-6.508, -6.471, 20.746], [-5.093, -8.764, 20.77], [-3.001, -1.864, 20.68], [-4.067, -5.313, 20.752]]}, "structure_relaxed_in_r2scan": {"lattice_angstrom": [[-6.377, 0.0, 0.0], [-3.188, -10.388, 0.0], [4.099, 2.284, 37.128]], "species": ["Pd", "Pd", "Pd", "Pd", "Pd", "Ta", "Ta", "Pd", "Ta", "Pd", "Pd", "Pd", "Pd", "Pd", "Pd", "Pd", "Ta", "Ta", "N", "Ga", "Ga", "N", "Ga", "Ga", "N", "N", "Ga", "N", "Ga", "N", "Ga", "N", "Ga", "N", "Ga", "N", "N", "Ga", "N", "Ga", "N", "Ga", "N", "N", "Ga", "N", "N", "Ga", "Ga", "Ga", "Ga", "N", "Ga", "N", "Ga", "N", "Ga", "N", "Ga", "N", "Ga", "N", "Ga", "N", "Ga", "N", "Ga", "N", "Ga", "N", "Ga", "N", "Ga", "N", "Ga", "N", "Ga", "N", "Ga", "N", "Ga", "N", "Ga", "N", "Ga", "N", "Ga", "N", "Ga", "N", "Ga", "N", "Ga", "N", "Ga", "N", "Ga", "N", "Ga", "N", "Ga", "N", "Ga", "N", "Ga", "N", "Ga", "N", "Ga", "N", "Ga", "N", "Ga", "N", "Ga", "Ga", "Ga", "Ga", "N", "N", "N", "N", "Ga", "N", "Ga", "Ga", "N", "N", "Ga", "N", "N", "Ga", "N", "Ga", "N", "Ga", "N", "Ga", "N", "Ga", "N", "Ga", "N", "N", "Ta", "Ga", "Ga", "Ta", "Ta", "Pd", "Pd", "Pd", "Pd", "Pd", "Pd", "Pd", "Ta", "Pd", "Pd", "Ta", "Pd", "Ta", "Pd", "Pd", "Pd", "Pd", "Pd", "Ta", "Ta", "Ta", "Pd", "Pd", "Pd", "Pd", "Pd", "Pd", "Ta", "Ta", "Ta", "Pd", "Pd", "Pd", "Pd", "Pd", "Pd", "Ta", "Ta", "Ta", "Pd", "Pd", "Pd"], "cartesian_positions_angstrom": [[-2.595, -3.545, -14.445], [-1.545, -0.161, -14.382], [-4.131, -1.33, -14.376], [-6.137, -8.059, -14.31], [-3.598, -6.994, -14.305], [-6.547, -2.459, -14.361], [-7.553, -5.843, -14.308], [-5.106, -4.703, -14.33], [-8.509, -9.289, -14.201], [-6.006, -0.689, -12.403], [-6.648, -9.999, -12.364], [-4.158, -8.839, -12.329], [-3.066, -5.085, -12.282], [-7.848, -7.468, -12.204], [-6.8, -4.318, -12.22], [-2.015, -2.033, -12.187], [-5.278, -6.59, -12.129], [-4.448, -2.849, -12.075], [-4.856, -7.054, -10.209], [-4.735, 0.043, -10.236], [-1.564, 0.031, -10.226], [-4.751, -2.101, -10.213], [-7.991, -5.184, -10.092], [-4.723, -4.989, -10.053], [-7.995, -7.097, -10.031], [-1.593, -1.882, -10.048], [-3.212, -7.765, -9.266], [-3.151, -9.731, -9.243], [-6.4, -2.583, -9.219], [-6.351, -9.733, -9.218], [-6.421, -7.782, -9.217], [-6.383, -4.519, -9.141], [-3.127, -2.573, -9.156], [-3.144, -4.51, -9.071], [-6.367, 0.014, -7.387], [-3.212, -7.159, -7.38], [-6.364, -1.941, -7.372], [-3.178, 0.013, -7.368], [-6.372, -7.152, -7.36], [-6.379, -5.199, -7.326], [-3.192, -1.934, -7.334], [-3.181, -5.208, -7.29], [-4.771, -9.746, -6.449], [-7.966, -9.742, -6.451], [-7.981, -7.791, -6.459], [-4.786, -4.549, -6.414], [-1.585, -4.547, -6.404], [-4.787, -7.794, -6.44], [-4.785, -2.593, -6.435], [-1.583, -2.589, -6.438], [-1.592, -5.197, -4.584], [-7.974, -7.152, -4.608], [-4.785, -5.195, -4.587], [-4.783, -7.15, -4.597], [-7.971, -10.383, -4.607], [-4.784, -1.951, -4.595], [-4.78, -10.385, -4.605], [-1.592, -1.952, -4.598], [-3.188, -7.789, -3.682], [-3.188, -9.746, -3.682], [-6.377, -7.789, -3.682], [-6.377, -9.746, -3.682], [-6.377, -2.595, -3.682], [-6.377, -4.552, -3.682], [-3.188, -2.595, -3.682], [-3.188, -4.552, -3.682], [-6.377, -5.192, -1.841], [-6.377, -7.148, -1.841], [-3.188, -5.192, -1.841], [-3.188, -7.148, -1.841], [-6.377, -10.386, -1.841], [-3.188, -1.955, -1.841], [-3.188, -10.386, -1.841], [-6.377, -1.955, -1.841], [-7.971, -7.789, -0.92], [-7.971, -9.746, -0.92], [-4.783, -7.789, -0.92], [-4.783, -9.746, -0.92], [-4.783, -2.595, -0.92], [-4.783, -4.552, -0.92], [-1.594, -2.595, -0.92], [-1.594, -4.552, -0.92], [-4.783, -5.192, 0.92], [-4.783, -7.148, 0.92], [-1.594, -5.192, 0.92], [-7.971, -7.148, 0.92], [-4.783, -10.386, 0.92], [-1.594, -1.955, 0.92], [-7.971, -10.386, 0.92], [-4.783, -1.955, 0.92], [-6.377, -7.789, 1.841], [-6.377, -9.746, 1.841], [-3.188, -7.789, 1.841], [-3.188, -9.746, 1.841], [-3.188, -2.595, 1.841], [-3.188, -4.552, 1.841], [-6.377, -2.595, 1.841], [-6.377, -4.552, 1.841], [-3.188, -5.192, 3.682], [-3.188, -7.148, 3.682], [-6.377, -5.192, 3.682], [-6.377, -7.148, 3.682], [-3.188, -10.386, 3.682], [-6.377, -1.955, 3.682], [-6.377, -10.386, 3.682], [-3.188, -1.955, 3.682], [-4.784, -7.786, 4.596], [-4.782, -9.741, 4.596], [-7.967, -7.788, 4.595], [-7.968, -9.743, 4.605], [-1.592, -2.6, 4.586], [-1.594, -4.557, 4.612], [-4.784, -2.599, 4.584], [-4.785, -4.557, 4.618], [-1.587, -0.006, 6.42], [-4.764, -0.001, 6.436], [-7.97, -5.194, 6.452], [-4.79, -5.191, 6.462], [-4.782, -1.956, 6.414], [-1.584, -1.96, 6.42], [-7.952, -7.15, 6.447], [-4.777, -7.146, 6.454], [-3.187, -2.598, 7.317], [-3.186, -9.741, 7.335], [-3.175, -7.798, 7.331], [-6.368, -2.605, 7.337], [-6.348, -9.734, 7.36], [-3.187, -4.558, 7.375], [-6.361, -7.789, 7.37], [-6.389, -4.565, 7.406], [-3.193, -1.931, 9.111], [-6.346, -0.021, 9.149], [-6.338, -1.95, 9.152], [-3.14, -0.008, 9.194], [-3.138, -7.138, 9.189], [-3.223, -5.138, 9.232], [-6.343, -7.13, 9.266], [-6.392, -5.11, 9.291], [-7.948, -9.614, 9.95], [-1.596, -2.431, 10.149], [-4.789, -4.524, 10.145], [-4.734, -2.533, 10.185], [-4.72, -9.865, 10.195], [-1.656, -4.478, 10.225], [-7.955, -7.756, 10.281], [-4.701, -7.786, 10.346], [-4.794, -5.067, 12.126], [-1.296, -0.321, 12.117], [-2.081, -4.151, 12.248], [-8.288, -9.982, 12.277], [-3.415, -1.83, 12.295], [-6.104, -2.546, 12.344], [-3.301, -7.203, 12.384], [-5.799, -8.574, 12.461], [-7.042, -6.281, 12.495], [-4.058, -3.51, 14.33], [-7.7, -8.119, 14.313], [-3.671, -9.293, 14.339], [-1.528, -2.279, 14.378], [-6.495, -4.526, 14.472], [-2.995, -0.002, 14.425], [-5.408, -1.116, 14.427], [-2.507, -5.726, 14.522], [-5.09, -6.876, 14.498], [-6.91, -6.431, 16.472], [-7.892, -9.814, 16.511], [-5.763, -2.869, 16.497], [-5.47, -8.678, 16.487], [-3.295, -1.762, 16.523], [-4.417, -5.212, 16.503], [-3.04, -7.569, 16.498], [-0.849, -0.567, 16.528], [-1.901, -4.031, 16.538], [-4.773, -6.988, 18.583], [-2.626, -0.025, 18.598], [-3.732, -3.543, 18.58], [-3.352, -9.269, 18.635], [-1.253, -2.357, 18.596], [-2.337, -5.838, 18.58], [-7.27, -8.099, 18.661], [-5.143, -1.192, 18.621], [-6.251, -4.69, 18.597], [-2.666, -7.551, 20.724], [-0.617, -0.688, 20.639], [-1.643, -4.14, 20.654], [-7.667, -9.891, 20.683], [-5.577, -2.984, 20.669], [-6.588, -6.414, 20.738], [-5.173, -8.686, 20.762], [-3.103, -1.84, 20.68], [-4.154, -5.275, 20.742]]}}], "notes_on_the_results": {"notes": ["in its cell the two crystals have mixed, so the interface isn't abrupt: the barrier there is that of the mixed layer found, and not of the contact's own crystal and face, and the interface energy includes the heat of that reaction, as far as this thin cell and short search let it go", "the search could add or remove atoms at the chemical potentials given, as if from a reservoir, and the interface energy includes what that gained; had the two crystals been their only source, with pure elements left over, the same cells would give 1.48 J/m², or less if those elements reacted in turn"]}, "run_times": ["structure search with the learned potential PET-MAD, 5 runs (151 to 200 atoms): 836 to 1,093 s each on 16 vCPUs (AMD EPYC).", "r²SCAN relaxation in our DFT code (191 atoms): 353 s on 16 vCPUs (AMD EPYC).", "r²SCAN single point in our DFT code (191 atoms): 2,375 s on 16 vCPUs (AMD EPYC)."]}